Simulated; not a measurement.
{"formula": "La5RuIn2", "space_group": "Pbam", "property": "optical response and colour of a metal", "method": {"name": "r²SCAN", "program": "dft", "known_error": "In our tests on 21 metals, its reflectance near 633 nm missed the measured one by 4 percentage points in the median, but by 19 to 28 in copper, TiN and AuAl₂, and in an earlier test by 38 in VN."}, "notes": ["The spectrum is that of independent particles, without local fields or spin–orbit coupling. The free electrons' damping isn't calculated, but taken as 0.1 eV. The transitions between bands are smeared by 0.1 eV, and their lifetimes, which would smooth peaks and dips, are left out.", "A reflectance is a flat surface's at normal incidence, and the colour is that of its mirror reflection in daylight. They and ε are means over polarisations. The film is free-standing and has that mean ε, and the sunlight is AM1.5G. The sphere is far smaller than the wavelength, and a value for a range is a mean over photon energy.", "r²SCAN misplaces the f levels of La, so the transitions from or to them are unreliable.", "The lowest plasmon is taken as the first energy at which ε₁ rises through zero with an ε₂ under 2, or under 5 if that zero is sharp. The strongest peak of energy loss can lie far higher. Over 8 eV ε₁ often grazes zero, so the plasmon can be many eV wide, and another zero could have counted. Its energy hasn't been tested against measurement."], "values": {"unscreened_plasma_energy_of_free_electrons_eV": 2.1, "least_unscreened_plasma_energy_over_polarisations_eV": 2.02, "polarisation_of_plasmon_and_onset": "none, as they are those of the mean ε", "lowest_plasmon_eV": 11.36, "interband_onset_eV": null, "reflectance_percent": {"450 nm": 52, "550 nm": 55, "633 nm": 54, "650 nm": 54}, "permittivity_at_633_nm": {"ε1": -0.12, "ε2": 20}, "interband_ε2": {"0.5 eV": 67, "0.75 eV": 47, "1 eV": 32, "1.25 eV": 25, "1.5 eV": 22, "2 eV": 20, "3 eV": 12, "5 eV": 5.9}, "plasmonic_quality_−ε1/ε2_at_633_nm": 0.01, "colour_CIELAB": {"L*": 79, "a*": -1, "b*": 2, "C*": 2}, "sunlight_absorbed_by_an_opaque_piece_percent": 44, "daylight_through_a_10_nm_film_percent": 24, "width_of_hyperbolic_range_eV": 0.0, "absorption_of_a_small_sphere_in_water_um2_per_um3": {"400 to 700 nm": 17, "700 to 1350 nm": 5.8}, "mean_interband_ε2_from_800_to_2500_nm": 36}, "structure": {"cell": {"a": 8.254, "b": 12.639, "c": 4.919}, "sites": [["La", "2a", 0, 0, 0], ["La", "4g", 0.1324, 0.3044, 0], ["La", "4h", 0.185, 0.5698, 0.5], ["Ru", "2c", 0, 0.5, 0], ["In", "4h", 0.0764, 0.8315, 0.5]], "relaxed_in": "r²SCAN", "starting_structure": "a calculated one from the Alexandria database"}, "ground_state": {"method": "r²SCAN", "program": "dft", "energy_above_hull_meV_per_atom": 22, "magnetic_order": "none"}, "notes_on_the_results": {"notes": ["The free electrons' plasma energy is 2.10 eV (2.2 along a, 2.0 along b and 2.1 along c). The mean ε₁ first rises through zero at 0.32 eV, but with an ε₂ of 101 that is too damped to count as a plasmon. The lowest zero that is sharp, or has little loss, is the plasmon at 11.36 eV.", "The mean ε₂ of the transitions between bands is already over 1 at 0.3 eV, the lowest energy that is looked at, so no onset is given. A clear window, in which it stays under 1 just above the plasmon, is looked for only where the plasmon lies under 5 eV.", "At 633 nm, by axis, ε is −0.17 + 22i along a, −1.1 + 22i along b and 0.90 + 17i along c. Depending on the polarisation, it reflects 55% along a, 56% along b and 50% along c, a contrast of 6 points.", "The absorption of a small sphere of it in water has no strong, clear peak between 0.5 and 5 eV, but rises to 82 μm² per μm³ by 5 eV. The sphere's plasmon needs ε₁ near −3.5 and a small ε₂.", "From 0.3 eV, the lowest energy that is looked at, to 1.59 eV, ε₁ is negative for one polarisation and positive for another, and that is the widest of several such stretches. But to count as hyperbolic it has to be larger in size than ε₂ in both, and no such range is 0.05 eV wide. Within that stretch it comes nearest at 0.88 eV, where ε is 9.4 + 33i along a, −14 + 38i along b and −7.8 + 39i along c."]}, "run_times": {"this_property": ["r²SCAN single point with independent-particle optics (16 atoms, 126 k-points, 63-point k-mesh for the optics, 367 bands, k·p interpolation between the k-points): 1.7 min on 16 vCPUs (AMD EPYC)."]}}